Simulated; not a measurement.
{"formula": "CaZn6Ga6", "space_group": "Immm", "property": "optical response and colour of a metal", "method": {"name": "r²SCAN", "program": "dft", "known_error": "In our tests on 21 metals, its reflectance near 633 nm missed the measured one by 4 percentage points in the median, but by 19 to 28 in copper, TiN and AuAl₂, and in an earlier test by 38 in VN."}, "notes": ["The spectrum is that of independent particles, without local fields or spin–orbit coupling. The free electrons' damping isn't calculated, but taken as 0.1 eV. The transitions between bands are smeared by 0.1 eV, and their lifetimes, which would smooth peaks and dips, are left out.", "A reflectance is a flat surface's at normal incidence, and the colour is that of its mirror reflection in daylight. They and ε are means over polarisations. The film is free-standing and has that mean ε, and the sunlight is AM1.5G. The sphere is far smaller than the wavelength, and a value for a range is a mean over photon energy. The dip is the lowest clear local minimum from 390 to 750 nm, and its place is only rough.", "The lowest plasmon is taken as the first energy at which ε₁ rises through zero with an ε₂ under 2, or under 5 if that zero is sharp. The strongest peak of energy loss can lie far higher. Over 8 eV ε₁ often grazes zero, so the plasmon can be many eV wide, and another zero could have counted. Its energy hasn't been tested against measurement."], "values": {"unscreened_plasma_energy_of_free_electrons_eV": 6.28, "least_unscreened_plasma_energy_over_polarisations_eV": 5.94, "polarisation_of_plasmon_and_onset": "along a", "lowest_plasmon_eV": 13.21, "interband_onset_eV": null, "reflectance_percent": {"450 nm": 80, "550 nm": 79, "633 nm": 79, "650 nm": 80}, "permittivity_at_633_nm": {"ε1": -30, "ε2": 31}, "dip_in_reflectance": {"wavelength_nm": 490, "reflectance_percent": 78}, "interband_ε2": {"0.5 eV": 174, "0.75 eV": 135, "1 eV": 106, "1.25 eV": 69, "1.5 eV": 48, "2 eV": 30, "3 eV": 13, "5 eV": 2.6}, "plasmonic_quality_−ε1/ε2_at_633_nm": 0.96, "colour_CIELAB": {"L*": 91, "a*": 1, "b*": -1, "C*": 1}, "sunlight_absorbed_by_an_opaque_piece_percent": 19, "daylight_through_a_10_nm_film_percent": 10, "width_of_hyperbolic_range_eV": 0.0, "absorption_of_a_small_sphere_in_water_um2_per_um3": {"400 to 700 nm": 6.0, "700 to 1350 nm": 1.6}, "mean_interband_ε2_from_800_to_2500_nm": 103}, "structure": {"cell": {"a": 5.431, "b": 8.9, "c": 9.009}, "sites": [["Ca", "2a", 0, 0, 0], ["Zn", "4h", 0, 0.2706, 0.5], ["Zn", "8k", 0.25, 0.25, 0.25], ["Ga", "4g", 0, 0.3537, 0], ["Ga", "4i", 0, 0, 0.3501], ["Ga", "4j", 0.5, 0, 0.1917]], "relaxed_in": "r²SCAN", "starting_structure": "a calculated one from the Alexandria database"}, "ground_state": {"method": "r²SCAN", "program": "dft", "energy_above_hull_meV_per_atom": 91, "magnetic_order": "none"}, "notes_on_the_results": {"notes": ["The free electrons' plasma energy is 6.28 eV (6.7 along a, 6.2 along b and 5.9 along c). The plasmon is given for light polarised along a, where the crystal conducts best. With the transitions between bands, the lowest plasmon lies at 13.21 eV, where that polarisation's ε₁ rises through zero and ε₂, with the free electrons' part, is 0.41.", "For light polarised along a, the ε₂ of the transitions between bands is already over 1 at 0.3 eV, the lowest energy that is looked at, so no onset is given. A clear window, in which it stays under 1 just above the plasmon, is looked for only where the plasmon lies under 5 eV.", "The absorption of a small sphere of it in water has no strong, clear peak between 0.5 and 5 eV, but rises to 60 μm² per μm³ by 5 eV. The sphere's plasmon needs ε₁ near −3.5 and a small ε₂."]}, "run_times": {"this_property": ["r²SCAN single point with independent-particle optics (13 atoms, 288 k-points, 144-point k-mesh for the optics, 153 bands, k·p interpolation between the k-points): 2.4 min on 4 vCPUs (AMD EPYC)."]}}